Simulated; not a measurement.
{"film": "amorphous In–Ga–Zn oxide (In:Ga:Zn = 2:1:3)", "defect": "one added H", "method": "Plane-wave PAW DFT in VASP 6.6.1, with the potentials In_d, Ga_d_GW, Zn, O and H, at 450 eV, in a periodic amorphous cell of about 72 metal atoms, made self-consistent at the one k-point (¼, ¼, ¼). Each run begins with a rough one in PBEsol, which in a charged cell gives a BRMIX warning, as it starts from neutral atoms. Every run is a single point at a structure that r²SCAN relaxed in our DFT code, in a cell that a learned potential had quenched. A defect's structure is a minimum from a search about one site. It needn't be the lowest there, nor its charge the stable one. The cell has one defect for about 100 O, and a uniform background cancels any charge. Its O are matched to the perfect film's by the least movement, which also names any vacant site, and a distance from the defect is from the nearest of that site and its H. r²SCAN and LAK are meta-GGAs, and HSE06 is a screened hybrid. A shift is a core electron's binding energy, as XPS sees it, less its element's mean in the perfect cell. An initial-state shift has no hole, and is that of the depth of r²SCAN's 1s level, for the metals too. A shift with the hole comes from the cost in total energy of taking an electron from one atom's O 1s, In 3d, Ga 2p or Zn 2p shell and out of the cell, while the valence electrons relax, without spin, and the atoms and the other core electrons are held. That cost less the 1s level's depth is set against its mean over eight O, or two atoms of that metal, drawn at random from the perfect cell, and the difference is added to the initial-state shift. A defect's cell is aligned with the perfect one on the levels of the half of the atoms that lie furthest from the defect. The atoms described are any hydroxyl's O, the nearest metal to any H on metal and, where electrons are trapped, the nearby metal or pair of metals whose spheres gain most s electrons in r²SCAN. Beside an H, those must also match the metals that hold the electrons in our DFT code. If that leaves no O or no metal, the most changed one is added, which is that within 4 Å whose 1s level the defect moves most, up or down. In, Ga and Zn count as bonded to O within 2.65, 2.35 and 2.5 Å, and to H within 2.45, 2.2 and 2.25, and H to O within 1.3.", "film's_making": "The film is modelled by 7 cubic, periodic and stoichiometric cells of 162 atoms, with no surface and no hydrogen of their own. A learned potential cooled each from a melt, at 10 K/ps from 1,900 to 700 K, at no pressure. 3 more of this film's cells were dropped for beginning to crystallise. r²SCAN relaxed the cells to zero pressure, though a cube keeps a shear stress of about 1 GPa, and aged them: it put a vacancy (neutral, and +2) or a proton at each O, or a hydride beside each metal atom, relaxed, undid that and relaxed again, and kept any form that was over 0.04 eV lower with no O–O or metal–metal bond. A wider search can still find lower ones. A sputtered or ALD film isn't made so, and its structure may differ.", "known_errors": "An initial-state shift can have the wrong sign beside a defect: in our first 450 or so defects, r²SCAN's hole added 0.4 to 1.0 eV at a hydroxyl, and took 0.3 to 1.0 eV from a metal with trapped electrons, 0.2 ± 0.1 from a hydride's metal and 0.1 ± 0.2 from an O beside a vacancy. Beside a charged defect that was alone, with no free carriers, the shifts would be roughly 0.2 eV higher for each positive charge and lower for each negative one, which can be 100% of them, and that isn't added. The few drawn atoms leave the zero of the shifts with a hole unsure by about 0.04 eV, or 8% of a shift of 0.5 eV. In five defects' cells, a cutoff of 600 eV or four k-points moved r²SCAN's shifts by at most 0.01 eV, or 2% of their mean size. Between gases, such shifts were within about 5% of those of PySCF with all electrons, though each metal had only two or three gases. No larger cell was tried, and no second code has repeated a film.", "lab_check": "Against hydroxyls' measured O 1s shifts in eight crystalline hydroxides and oxyhydroxides, r²SCAN's were 14% (0.16 eV) off on average, mostly too small, which passes our bar of 25%. LAK's and HSE06's were 12% off. In amorphous InGaZnO₄, ZnGa₂O₄ and ZnAl₂O₄, seven separations of O 1s from a metal's line, less the same in that metal's own oxide, were 92% (0.23 eV) off in r²SCAN, which misses that bar, though the sources themselves scatter by 0.1 to 0.3 eV. The shifts of metal–metal bonds in GaSe and InSe had the right sign and were 33% too small, but are too few for a test. No shift at a vacancy or a hydride was checked.", "series": "XPS shifts: added H atoms in amorphous In–Ga–Zn oxide (In:Ga:Zn = 2:1:3)", "cell": {"name": "cell 3, site 74", "atoms_with_no_defect": "In24 Ga12 Zn36 O90", "side_Å": 12.69, "film's_density_g/cm³": 6.06}, "charge": "−1", "hydrogen_is": "a hydroxyl", "atoms_within_4_Å_of_the_defect_or_described_below,_by_their_numbers_in_this_cell,_xyz_in_Å": "H 162: 0.00 0.00 0.00; O 153: 0.06 0.83 0.50; O 110: -0.59 0.24 -2.14; Zn 52: -1.71 1.32 1.18; Zn 54: 1.84 0.79 1.47; In 21: 0.86 2.12 -1.35; Ga 25: -2.23 -0.33 -1.42; O 116: 1.23 -1.64 -1.72; O 114: -2.22 -1.59 -0.08; O 74: 2.54 -1.13 1.18; O 120: 2.80 1.06 -0.43; Zn 62: -1.03 -2.86 0.92; O 147: -3.01 0.98 -0.27; In 0: 3.05 -0.89 -1.14; O 73: 1.24 -0.15 3.25; O 138: -0.06 -2.53 2.56; In 8: -0.19 -1.53 -3.34; O 151: -1.31 2.91 -1.87; Ga 26: 1.76 -2.07 2.61; O 77: 0.97 3.65 0.12; Zn 61: -0.49 0.35 3.83; Ga 30: 1.16 -3.47 -1.58; Zn 68: 2.88 2.68 -3.04", "about_this_form": ["In r²SCAN this form's highest filled level lies over the conduction edge or within 0.3 eV of it, so in a larger cell the band may take its electrons.", "Its H is bonded as at charge +1, and metals nearby trap the two further electrons. Except in Ga-rich films with no In, such forms nearly always lie over their site's form at +1 in HSE06, even with the Fermi level at the conduction edge."], "atoms": [{"line": "O 1s of atom 153", "is": "a hydroxyl's O", "neighbours_(and_how_many_O_each_metal_has)": "Zn at 1.95 Å (4 O), Zn at 2.03 Å (5 O), In at 2.40 Å (5 O); H at 0.970 Å", "from_the_defect_Å": 0.97, "in_the_perfect_film": "Zn at 1.86 Å (4 O), Zn at 1.90 Å (4 O), In at 2.09 Å (5 O)", "moved_from_there_Å": 0.24, "initial-state_shift_in_r²SCAN_eV": 1.21, "of_which_the_change_from_the_perfect_film_eV": 1.54, "shift_with_the_hole_eV": {"r²SCAN": 1.91, "LAK": 2.04, "HSE06": 1.88}}, {"line": "In 3d of atom 21", "is": "a metal with a share of the trapped electrons", "neighbours": "O at 2.12, 2.37, 2.39, 2.40 and 2.50 Å; nearest metal Zn at 2.70 Å", "from_the_defect_Å": 2.66, "in_the_perfect_film": "O at 2.09, 2.12, 2.12, 2.16 and 2.22 Å; nearest metal Zn at 3.14 Å", "moved_from_there_Å": 0.58, "s_electrons_gained_in_r²SCAN": 0.15, "initial-state_shift_in_r²SCAN_eV": 0.14, "of_which_the_change_from_the_perfect_film_eV": 0.32, "shift_with_the_hole_eV": {"r²SCAN": -0.65, "LAK": -0.65, "HSE06": -0.78}}, {"line": "Zn 2p of atom 68", "is": "a metal with a share of the trapped electrons", "neighbours": "O at 2.00, 2.02 and 2.09 Å; nearest metal In at 2.70 Å", "from_the_defect_Å": 4.98, "in_the_perfect_film": "O at 1.94, 1.95, 2.01 and 2.14 Å; nearest metal Zn at 2.74 Å", "moved_from_there_Å": 0.28, "s_electrons_gained_in_r²SCAN": 0.06, "initial-state_shift_in_r²SCAN_eV": 0.4, "of_which_the_change_from_the_perfect_film_eV": 0.35, "shift_with_the_hole_eV": {"r²SCAN": -0.33, "LAK": -0.45, "HSE06": -0.44}}], "other_atoms_within_4_Å": {"columns": "the atom (and its neighbours), its distance from the defect in Å, its initial-state shift in r²SCAN, and the change in that from the perfect film, in eV", "rows": ["O 110 (In3Ga) 2.23 -0.22 -0.18", "Zn 52 (4 O) 2.46 0.45 0.24", "Zn 54 (5 O, was 4 O) 2.49 -0.36 -0.07", "Ga 25 (4 O) 2.67 0.14 -0.02", "O 116 (In2Ga) 2.68 0.17 0.07", "O 114 (Ga2Zn) 2.73 0.07 -0.03", "O 74 (In2GaZn) 3.02 0.01 -0.35", "O 120 (In2Zn2, was In2Zn) 3.02 -0.26 -0.51", "Zn 62 (4 O) 3.18 0.29 0.10", "O 147 (InGa2Zn) 3.18 0.07 -0.23", "In 0 (5 O) 3.37 -0.01 -0.25", "O 73 (GaZn3) 3.48 -0.22 -0.10", "O 138 (Ga2Zn) 3.60 0.52 0.07", "In 8 (5 O) 3.68 0.62 0.06", "O 151 (In3Ga, was In3) 3.70 -0.16 -0.12", "Ga 26 (5 O) 3.77 -0.11 -0.23", "O 77 (In2Zn) 3.78 -0.70 -0.18", "Zn 61 (4 O) 3.88 0.19 -0.04", "Ga 30 (4 O) 3.99 0.17 0.14"]}, "initial-state_shifts_in_r²SCAN_of_the_cell's_89_O_other_than_a_hydroxyl's": {"mean_change_from_the_perfect_film_of_the_10_within_4_Å_eV": -0.16, "greatest_eV": {"here": 0.81, "at_the_same_sites_in_the_perfect_film": 0.71}, "number_over_+0.8_eV": {"here": 1, "at_the_same_sites_in_the_perfect_film": 0}}, "rough_addition_to_the_shifts_beside_the_defect_if_it_were_alone,_with_no_background_or_free_carriers,_as_a_point_charge_in_the_film's_calculated_static_permittivity_eV": -0.19, "mean_seconds_for_one_hole_on_16_vCPUs,_with_the_last_two_starting_from_r²SCAN's_orbitals": {"the start in PBEsol": 261, "r²SCAN": 380, "LAK": 482, "HSE06": 2355}, "run_times": ["r²SCAN ground state, with core levels and field gradients, in VASP, 2 runs (162 to 163 atoms): 620 to 637 s each on 16 vCPUs (AMD EPYC, Intel Xeon).", "single points with a core hole in r²SCAN, then LAK, then HSE06, in VASP, 3 runs (163 atoms): 3,073 to 4,159 s each on 16 vCPUs (AMD EPYC, Intel Xeon).", "LAK ground state, with core levels and field gradients, in VASP (163 atoms): 612 s on 16 vCPUs (Intel Xeon).", "HSE06 ground state, with core levels and field gradients, in VASP (163 atoms): 2,596 s on 16 vCPUs (AMD EPYC)."]}